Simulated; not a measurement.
{"material": "amorphous SiO₂/largely crystalline HfO₂ with an oxide layer of 75% Al and 25% B", "family": "dipole layers between amorphous silica and largely crystalline hafnia", "design": {"dopant": "Al", "codopant": "B", "share": 25}, "added_cations_1e14_per_cm2": {"Al": 5.44, "B": 1.81}, "method": "Learned potentials made this structure. NEP89 quenched the two films, and PET-MAD relaxed them, and then, with every mass set to 25 u, melted the middle of the stack at 5000 K, held it at 3200 K for 4.5 ps, cooled it to 1400 K in 9 ps and then to 100 K, and relaxed it. r²SCAN at 500 eV (PAW, Γ point, dipole correction) then relaxed it for up to 12 steps, towards 0.12 eV/Å. Atoms tagged 0 stayed where the potentials put them, and those tagged 2 moved as one body. The undoped stacks' and crystalline oxides' values were calculated beforehand in the DFT code, with the same PAW files. A threshold shift is the vacuum step of a blank, which is the same stack with a layer of HfO₂, less this stack's.", "check_against_measurements": "This method missed its check: for six elements, differences between mean shifts were 0.32 V off, where 0.25 was allowed and predicting no change gives 0.44. That supports a large change's direction, and not its size. The other quantities are unchecked. Measured with Al alone, in other stacks: +40 mV for each 10¹⁴/cm² (Suarez-Segovia et al., IEEE Electron Device Letters), and +0.12 V for 0.56 nm of its oxide (Zheng et al., IEEE Transactions on Electron Devices, 2022). No measured shift was compared for B.", "limits": "There is no silicon channel, gate metal or fixed charge, and the layer was put at the interface by hand. The potentials have no explicit long-range electrostatics. PET-MAD's energies favour large dipoles more than r²SCAN's do, so it probably exaggerates differences between layers. The slab's free faces can set its gap. The melt's height is fixed by an assumed volume for each oxide, which the added thickness mostly repeats.", "note": "This is one small glass. Its step scatters from glass to glass by 0.6 to 1.2 V, depending on the layer, so only the mean of many is a prediction. A state's shares are as the DFT code divides it among the atoms, and another division would give other shares.", "zero_of_the_shifts": "The blank only adds HfO₂ to HfO₂, which should shift nothing, yet its vacuum step lies 0.26 ± 0.05 V from that of the stack with no layer, for an unknown cause. So the zero of these shifts is unsure by about that much, and those from the blank were mostly more negative than the measured ones.", "threshold_shift_of_all_cells_V": {"mean": 0.13, "standard_error": 0.077, "cells": 128, "mean_from_the_stack_with_no_layer": 0.394}, "r2SCAN": {"vacuum_step_hafnia_less_silica_eV": -1.118, "slab_gap_eV": 3.798, "highest_filled_state_shares": {"O": 0.96, "Si": 0.0, "Hf": 0.04, "Al": 0.0, "B": 0.0}, "lowest_empty_state_shares": {"O": 0.37, "Si": 0.0, "Hf": 0.6, "Al": 0.0, "B": 0.02}, "threshold_shift_V": -0.441, "largest_force_left_eV_per_angstrom": 0.096, "dopants": {"Al": {"effective_coordination_number": 4.2, "oxygen_bond_angstrom": 1.786, "share_of_its_oxygens_on_Si": 0.44, "share_of_its_oxygens_on_Hf": 0.68}, "B": {"effective_coordination_number": 2.94, "oxygen_bond_angstrom": 1.365, "share_of_its_oxygens_on_Si": 0.0, "share_of_its_oxygens_on_Hf": 0.83}}, "Si_O_Si_bridges": 41, "oxygens_on_one_Si": 13, "O_O_bonds": 0}, "structure_from_the_learned_potentials": {"cell_angstrom": [10.5, 10.5, 28.0], "elements": "O O Si O O O O Si Si O O Si O O O Si O O Si Si Si O O Si O O O Si O O Si Si O O O O O Si Si O O O Si Si O O Si O O Si O O O O O O O O O Si O Si Si O O O O Si Si O O Si O Hf O Hf O Hf Hf O O Hf Hf O O O O Hf O O O O O O O Hf O Hf O Hf O Hf O O Hf O O Hf O O O Hf O Hf O O O O O Hf O O O Hf O O O O Hf Hf O Hf Hf Hf O O O Hf O O O O O Hf O Al B Al O O Al O Al O Al O O O O O B O Al O", "tags": "01110100010100111001001000001100110001001010111011101010000110101111011111221112112122221122211211111212211122222222111112111212122112122221122211111111111111111111", "positions_angstrom": [[2.293, 9.936, 7.003], [8.082, 0.523, 9.528], [5.303, 9.382, 14.302], [2.666, 5.663, 10.366], [10.026, 10.475, 7.209], [9.456, 8.941, 10.821], [7.614, 9.796, 5.9], [3.198, 8.731, 6.409], [0.568, 2.601, 8.477], [4.296, 4.05, 12.755], [9.346, 1.275, 5.112], [4.551, 10.448, 11.499], [1.461, 1.271, 8.484], [9.196, 4.045, 5.243], [2.073, 2.706, 12.388], [6.713, 6.389, 9.568], [9.406, 6.654, 11.933], [6.15, 9.936, 8.055], [1.002, 10.329, 7.903], [5.178, 7.409, 11.999], [3.392, 6.002, 7.285], [3.493, 7.612, 7.562], [9.878, 1.716, 14.96], [0.441, 7.893, 5.609], [5.853, 1.203, 6.094], [0.282, 7.858, 7.25], [1.754, 5.787, 7.352], [6.083, 5.442, 6.551], [8.1, 7.184, 9.56], [5.747, 0.114, 10.489], [0.398, 6.431, 8.061], [9.341, 2.633, 6.032], [6.95, 5.058, 10.488], [3.687, 3.168, 10.361], [2.081, 8.043, 5.337], [0.166, 2.857, 6.935], [4.703, 9.292, 5.927], [2.923, 4.309, 9.519], [6.062, 10.117, 6.439], [10.09, 9.16, 5.028], [4.282, 1.357, 12.199], [6.029, 2.026, 8.554], [2.28, 6.519, 11.672], [9.2, 10.286, 5.804], [1.095, 9.495, 9.324], [1.466, 3.796, 9.061], [1.68, 9.43, 10.829], [9.614, 5.577, 7.465], [9.421, 1.153, 11.858], [3.634, 2.844, 11.955], [9.836, 2.438, 9.503], [6.267, 6.156, 7.994], [3.664, 7.02, 12.319], [4.55, 5.86, 6.084], [3.268, 9.8, 10.813], [10.116, 6.56, 5.097], [7.469, 5.895, 5.778], [5.995, 3.833, 6.555], [8.076, 2.392, 7.012], [6.506, 0.566, 9.16], [5.162, 9.152, 12.549], [9.087, 5.544, 5.888], [8.767, 1.683, 10.432], [3.85, 4.76, 8.255], [1.528, 7.912, 11.371], [1.465, 5.578, 12.721], [5.605, 7.298, 10.438], [9.408, 7.37, 10.517], [6.465, 2.39, 7.037], [7.494, 2.59, 10.82], [0.132, 6.684, 9.608], [7.693, 4.031, 11.525], [6.317, 4.426, 19.192], [8.161, 0.181, 18.756], [4.625, 0.544, 20.963], [8.117, 1.806, 22.542], [8.562, 5.458, 14.303], [0.904, 5.479, 18.734], [8.566, 3.364, 14.747], [6.363, 2.957, 22.971], [3.578, 2.007, 18.104], [6.392, 0.857, 15.994], [9.863, 4.392, 21.439], [8.301, 3.834, 16.615], [4.624, 5.794, 20.957], [9.87, 0.516, 22.916], [1.114, 0.55, 20.958], [4.619, 7.054, 22.539], [6.84, 9.542, 14.763], [9.896, 9.708, 19.26], [9.873, 8.207, 22.969], [8.12, 8.522, 21.156], [4.622, 8.521, 21.15], [6.383, 9.856, 19.362], [9.4, 9.612, 13.848], [4.618, 1.806, 22.542], [6.599, 1.659, 18.093], [4.626, 5.441, 18.914], [0.688, 7.417, 18.302], [4.759, 0.663, 18.882], [4.653, 10.423, 17.027], [1.115, 1.807, 22.541], [1.383, 0.805, 17.263], [1.114, 3.274, 21.149], [1.116, 7.057, 22.536], [0.998, 10.362, 12.01], [8.825, 7.448, 15.777], [8.087, 3.429, 18.486], [6.374, 0.516, 22.913], [4.617, 3.268, 21.147], [2.866, 5.764, 22.901], [9.87, 9.644, 21.442], [8.113, 5.8, 20.958], [2.866, 4.387, 21.437], [8.114, 3.273, 21.151], [1.109, 5.797, 20.956], [2.463, 6.69, 15.423], [2.793, 4.753, 19.194], [8.031, 10.285, 16.758], [0.634, 1.739, 13.214], [3.014, 9.861, 19.332], [2.867, 8.204, 22.967], [5.121, 4.753, 15.183], [3.284, 1.267, 16.254], [9.76, 4.521, 19.23], [6.368, 5.765, 22.915], [2.316, 8.739, 16.838], [6.367, 8.206, 22.972], [1.691, 4.944, 14.849], [6.373, 9.64, 21.445], [8.125, 0.549, 20.96], [1.276, 9.67, 18.45], [0.71, 7.544, 16.258], [6.366, 4.391, 21.441], [7.263, 1.942, 14.693], [9.865, 2.958, 22.969], [2.867, 0.515, 22.909], [8.119, 7.054, 22.543], [2.866, 2.956, 22.967], [4.432, 6.827, 17.639], [9.165, 1.866, 18.681], [1.119, 8.524, 21.145], [9.864, 5.766, 22.911], [2.87, 9.64, 21.442], [0.132, 3.846, 14.009], [10.069, 5.332, 12.834], [9.188, 6.482, 14.889], [0.384, 0.563, 15.818], [3.014, 3.538, 15.484], [6.059, 6.556, 12.992], [5.627, 4.925, 13.505], [4.978, 2.494, 15.97], [3.67, 7.686, 16.316], [9.276, 4.077, 11.852], [9.714, 9.875, 12.211], [1.755, 0.911, 14.693], [10.387, 9.418, 16.221], [0.053, 6.536, 14.53], [0.83, 5.249, 16.732], [4.693, 0.333, 14.639], [4.436, 3.65, 15.518], [4.614, 8.149, 14.976], [8.592, 9.221, 15.353], [7.022, 3.978, 13.011]]}, "structure_after_r2SCAN": {"cell_angstrom": [10.5, 10.5, 28.0], "elements": "O O Si O O O O Si Si O O Si O O O Si O O Si Si Si O O Si O O O Si O O Si Si O O O O O Si Si O O O Si Si O O Si O O Si O O O O O O O O O Si O Si Si O O O O Si Si O O Si O Hf O Hf O Hf Hf O O Hf Hf O O O O Hf O O O O O O O Hf O Hf O Hf O Hf O O Hf O O Hf O O O Hf O Hf O O O O O Hf O O O Hf O O O O Hf Hf O Hf Hf Hf O O O Hf O O O O O Hf O Al B Al O O Al O Al O Al O O O O O B O Al O", "tags": "01110100010100111001001000001100110001001010111011101010000110101111011111221112112122221122211211111212211122222222111112111212122112122221122211111111111111111111", "positions_angstrom": [[2.293, 9.936, 7.003], [8.082, 0.525, 9.501], [5.25, 9.338, 14.219], [2.649, 5.696, 10.311], [10.026, 10.475, 7.209], [9.438, 8.958, 10.752], [7.614, 9.796, 5.9], [3.198, 8.731, 6.409], [0.568, 2.601, 8.477], [4.229, 4.077, 12.726], [9.346, 1.275, 5.112], [4.536, 10.464, 11.465], [1.461, 1.271, 8.484], [9.196, 4.045, 5.243], [2.048, 2.695, 12.333], [6.681, 6.405, 9.555], [9.353, 6.688, 11.905], [6.15, 9.936, 8.055], [1.002, 10.329, 7.903], [5.139, 7.402, 11.95], [3.392, 6.002, 7.285], [3.493, 7.612, 7.562], [9.831, 1.71, 14.88], [0.441, 7.893, 5.609], [5.853, 1.203, 6.094], [0.282, 7.858, 7.25], [1.754, 5.787, 7.352], [6.083, 5.442, 6.551], [8.07, 7.187, 9.539], [5.753, 0.104, 10.481], [0.398, 6.431, 8.061], [9.341, 2.633, 6.032], [6.873, 5.061, 10.452], [3.678, 3.18, 10.33], [2.081, 8.043, 5.337], [0.166, 2.857, 6.935], [4.703, 9.292, 5.927], [2.908, 4.321, 9.504], [6.062, 10.117, 6.439], [10.09, 9.16, 5.028], [4.283, 1.382, 12.151], [6.029, 2.026, 8.554], [2.249, 6.522, 11.63], [9.2, 10.286, 5.804], [1.095, 9.477, 9.3], [1.453, 3.803, 9.059], [1.665, 9.436, 10.806], [9.614, 5.577, 7.465], [9.38, 1.17, 11.822], [3.608, 2.855, 11.919], [9.828, 2.451, 9.49], [6.267, 6.156, 7.994], [3.636, 6.995, 12.289], [4.55, 5.86, 6.084], [3.245, 9.828, 10.784], [10.116, 6.56, 5.097], [7.469, 5.895, 5.778], [5.995, 3.833, 6.555], [8.076, 2.392, 7.012], [6.504, 0.567, 9.153], [5.121, 9.131, 12.478], [9.087, 5.544, 5.888], [8.739, 1.703, 10.395], [3.85, 4.76, 8.255], [1.513, 7.928, 11.364], [1.409, 5.566, 12.634], [5.562, 7.319, 10.39], [9.38, 7.383, 10.483], [6.465, 2.39, 7.037], [7.455, 2.596, 10.761], [0.115, 6.682, 9.604], [7.623, 4.036, 11.472], [6.195, 4.371, 19.055], [8.058, 0.159, 18.63], [4.508, 0.511, 20.81], [8.0, 1.772, 22.389], [8.453, 5.42, 14.234], [0.804, 5.448, 18.604], [8.489, 3.325, 14.635], [6.246, 2.924, 22.818], [3.498, 1.992, 17.959], [6.319, 0.844, 15.875], [9.746, 4.358, 21.286], [8.21, 3.783, 16.494], [4.507, 5.76, 20.804], [9.753, 0.482, 22.763], [0.997, 0.516, 20.805], [4.502, 7.02, 22.386], [6.783, 9.494, 14.667], [9.776, 9.67, 19.116], [9.756, 8.173, 22.816], [8.003, 8.488, 21.003], [4.505, 8.487, 20.997], [6.272, 9.819, 19.214], [9.344, 9.607, 13.772], [4.501, 1.773, 22.389], [6.497, 1.621, 17.956], [4.516, 5.4, 18.768], [0.602, 7.382, 18.171], [4.658, 0.624, 18.741], [4.551, 10.389, 16.895], [0.998, 1.773, 22.388], [1.306, 0.771, 17.149], [0.997, 3.24, 20.996], [0.999, 7.024, 22.383], [0.952, 10.373, 11.953], [8.742, 7.426, 15.667], [7.985, 3.412, 18.368], [6.257, 0.482, 22.76], [4.5, 3.234, 20.994], [2.75, 5.731, 22.748], [9.753, 9.61, 21.289], [7.996, 5.766, 20.806], [2.749, 4.354, 21.284], [7.998, 3.239, 20.998], [0.992, 5.764, 20.803], [2.38, 6.673, 15.266], [2.687, 4.72, 19.058], [7.962, 10.269, 16.637], [0.585, 1.749, 13.142], [2.905, 9.827, 19.185], [2.75, 8.171, 22.814], [5.054, 4.747, 15.132], [3.2, 1.243, 16.131], [9.651, 4.505, 19.08], [6.251, 5.731, 22.762], [2.225, 8.706, 16.696], [6.25, 8.172, 22.819], [1.628, 4.907, 14.749], [6.256, 9.606, 21.292], [8.008, 0.515, 20.807], [1.163, 9.629, 18.319], [0.635, 7.51, 16.134], [6.249, 4.357, 21.288], [7.224, 1.875, 14.56], [9.748, 2.924, 22.816], [2.75, 0.481, 22.756], [8.002, 7.02, 22.39], [2.749, 2.922, 22.814], [4.295, 6.795, 17.521], [9.054, 1.848, 18.567], [1.002, 8.49, 20.992], [9.747, 5.732, 22.758], [2.753, 9.606, 21.289], [0.072, 3.824, 13.911], [10.015, 5.345, 12.773], [9.091, 6.447, 14.793], [0.31, 0.526, 15.714], [2.951, 3.51, 15.381], [6.039, 6.56, 12.935], [5.576, 4.942, 13.464], [4.919, 2.456, 15.821], [3.572, 7.657, 16.184], [9.203, 4.111, 11.783], [9.672, 9.885, 12.146], [1.686, 0.862, 14.588], [10.31, 9.388, 16.133], [-0.047, 6.482, 14.414], [0.758, 5.221, 16.604], [4.629, 0.285, 14.519], [4.372, 3.623, 15.415], [4.563, 8.099, 14.874], [8.524, 9.201, 15.267], [6.93, 3.948, 12.943]]}, "run_times": ["melt and quench of 2 cells with the learned potential PET-MAD, 64 runs (164 atoms): 2,180 to 7,327 s each on 4 vCPUs (AMD EPYC, Intel Xeon).", "r²SCAN relaxation, 128 runs (164 atoms): 112 to 1,046 s each on 16 vCPUs (AMD EPYC, Intel Xeon).", "HSE06 single point, 4 runs (164 atoms): 366 to 703 s each on 16 vCPUs (AMD EPYC)."]}